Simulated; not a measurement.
{"step": "O3* → O2* + O*", "covered_by": "tmm*, 2 in the cell, or 2.0 a nm²", "abbreviations": {"tmm": "trimethylenemethane, C4H6"}, "face": "Ru(0001)", "about": "Part of a network of reactions for the thermal atomic layer deposition of Ru on itself. The slab was cut from the crystal at rev-vdW-DF2's lattice (a = 2.711, c = 4.276 Å), and is 6.4 Å thick, with its lowest 50% of atoms held. In rev-vdW-DF2's tests of this slab with Cl, CO and an adatom, a finer k-mesh than the energies' moved an energy of adsorption by up to 0.01 eV (0.5%), a wider cell (where the site was the same) by 0.01 eV (0.6%), and more held layers by 0.07 eV (3.3%), where the percentages are of those energies' mean size.", "method": "Plane-wave PAW DFT in our DFT code. rev-vdW-DF2 made the structures and vibrations, from starts that learned potentials proposed, and r²SCAN+rVV10, optB88-vdW and RPBE are single points on those structures. optB88-vdW is close kin to rev-vdW-DF2, so their agreement shows little. RPBE has no dispersion, so it binds large fragments too weakly, to the slab and to each other. A star marks what is adsorbed. Energies are electronic, with no zero-point energy unless they say so. PET-MAD ran with D3 dispersion. The slab is Ru64, with its lowest 32 atoms held, in a cell of 1.02 nm² by 22.5 Å, with a dipole correction. Its k-mesh is 2×2 shifted for structures and 3×3 shifted for energies, which are extrapolated from a Gaussian smearing of 0.2 eV. Each energy had a search for lower electronic states. rev-vdW-DF2's also tested for a magnet, and the other methods have spin only where it found one. In a bond or a structure the slab's atoms are marked (s) and the layer's (l), and z is from the slab's highest atom under the layer alone. Atoms count as bonded within 1.22 times the sum of their covalent radii plus 0.1 Å, and hollows of different stacking aren't told apart. Wavenumbers are with the slab held still, so by the reduced mass the stretch of a bond to one of its atoms is too low, by up to about half where that atom is much the lighter. The layer is held still too, so the stretch of a heavy atom's bond to one of its light atoms can be several times too low. The layer's copies are spectators, and whatever the equation names is added to them. Every structure has that same count, which stay whole on the slab but are arranged anew, and its energy is taken against the layer alone, as its own search arranged it, which needn't be the lowest way. What is added can squeeze the spectators into the rest of a small cell, which can cost more than on a wide face at this coverage. Only a metal atom that is added, bare or in a complex, may bond to spectators, and not if one of its ligands is their like. Any other bond to one counts as another species, and so as another step. Whether such a layer would form, or last at a process's temperature, isn't tested here. Each reactant and product is at its lowest found, in a cell of its own with the whole layer. But O3* was sought by landing the free molecule, so a lower form may lie behind a barrier. A path may pass through such a form, and the values still count from the given one.", "the_layer_alone_in_rev-vdW-DF2": {"copies_by_their_bonds": {"C to 1 Ru (×3)": 2}}, "search": "The learned potential PET-MAD began 18 scans and 40 guesses with the bonds half made, tried tops in 80 further arrangements of the spectators, and refined the lowest. DFT tried 2 of its lowest paths, and a lower one may exist. Moves between sites, of the spectators too, are taken to be faster than the step.", "known_errors": ["Against 15 barriers of small molecules on Ru, Rh, Ir and NiAl, derived from measurements (three are those of functionals that match molecular beams, one of them RPBE), the mean absolute error was 0.41 eV (46% of the mean size) in rev-vdW-DF2, 0.50 (55%) in r²SCAN+rVV10, 0.35 (39%) in optB88-vdW and 0.16 (18%) in RPBE. On average rev-vdW-DF2 put the 7 from the gas 0.56 eV (77%) too low, the 5 splittings on the surface 0.29 eV (31%) too low and the 3 recombinations 0.28 eV (22%) too high. In rev-vdW-DF2, 29 differences between them of over 0.2 eV (0.87 on average) were 58% off, and 86% had the right sign. So rev-vdW-DF2 missed our pass mark (0.2 eV and 25%, with differences under 50% off and 85% right in sign). RPBE met it. Trends between faces are barely tested. No measured case had a halogen, a precursor or a large ligand, or was on Mo or a silicide.", "That check is of clean faces. Among spectators only two values were checked, water's binding among O on Ru and CO's barrier to burning among O on Rh (with 0.44 of a layer, against the measured 0.5), and the mean absolute error was 0.18 eV (20% of the mean size) in rev-vdW-DF2, 0.33 (37%) in r²SCAN+rVV10, 0.18 (21%) in optB88-vdW and 0.27 (30%) in RPBE. These are too few for a pass.", "A lower arrangement may exist. A fragment that is no step's reactant has seldom had such a start.", "Of 161 random states and tops on covered faces, a search twice as long from another seed found one lower by over 0.1 eV for 29 (18%), by 1.12 eV at most, and only a higher one for 25. It found one for 1 of the 2 that had none.", "In 14 random cases with no spin in the narrower cells, VASP's r²SCAN+rVV10 gave the saddles' heights over their two ends within 0.008 eV of this program's on average (1.0% of their mean size), and 0.04 eV at worst."], "outcome": "On the lowest proposed path DFT found no saddle, and its start relaxed straight to the products. The top is no stationary point: DFT relaxed it with its reacting coordinates held where PET-MAD's path was highest, and with springs on any other bond within the adsorbate that was about to part.", "reaction_energy_eV": {"covered": {"rev-vdW-DF2": -3.52, "r²SCAN+rVV10": -3.74, "optB88-vdW": -3.6, "RPBE": -3.52, "range": "0.22 eV, 6% of their mean size (0.22 eV without RPBE)", "signs": "agree"}}, "entrance": "PET-MAD pressed the molecule through the layer onto the slab and lifted it off in several ways, and DFT relaxed only the highest point of the lowest one or two, with the height of its centre held and springs that keep its bonds from stretching far, which can raise it. A point whose layer then moved by over 0.8 Å is passed over, so the easiest way in may be lower. It lay 4.0 Å from the slab, and at -0.66 eV against the free molecule in rev-vdW-DF2. So no clear barrier over the gas was seen, but the potential may hide one further in.", "in_rev-vdW-DF2": {"apart": {"O3*": "O to 1 Ru (×2)", "O*": "O to 3 Ru", "O2*": "O to 2 Ru; O to 1 Ru"}, "along_the_path": {"top": {"eV_against_the_top_on_the_structures_mesh": 0.0, "parting_O2–O3_Å": 1.5, "bonded": "O to 1 Ru; O to 2 Ru"}, "after": {"eV_against_the_top_on_the_structures_mesh": -2.74, "parting_O2–O3_Å": 2.92, "bonded": "O to 1 Ru; O to 2 Ru; O to 3 Ru"}}, "at_the_top": {"bonds_to_the_slab_Å": {"O1–Ru(s)": [2.01], "O3–Ru(s)": [2.07, 2.21]}, "own_bonds_Å": {"O1–O2": 1.41, "O2–O3": 1.5}, "bader_charge_e": -1.05, "bader_charges_e": {"O1": -0.46, "O2": -0.06, "O3": -0.53}, "work_function_eV": {"the_layer_alone": 4.29, "with_it": 4.61}, "wavenumbers_cm-1": "173i 51i 171 183 297 350 422 571 739", "to_the_nearest_spectators_Å": ["O3–C(l) 2.74", "O3–H(l) 3.32"], "structure_Å": "O1 0.00 0.00 1.84; O2 -0.30 1.16 2.59; O3 -0.50 2.33 1.66; Ru(s) -0.65 0.01 -0.06; Ru(s) -1.96 2.38 0.00; Ru(s) 0.67 2.42 -0.04; C(l) -0.67 5.03 2.12; H(l) 2.63 2.95 2.56"}}, "notes": ["Where a top lies below the reactants or the products, the barrier is only the rise to the higher of those."], "doubts": ["Some of these results are doubtful; see the notes after them."], "notes_on_the_results": {"doubts": ["In rev-vdW-DF2 2 of 3 starts of O3* didn't stay as they were. The lowest of those became O2* + O*, 3.19 eV below the given state, which may be short-lived.", "On PET-MAD 45 of 56 starts of O3* broke up, so it may split where it reaches the slab, as most of those starts put it in a ready hole in the layer. Its state is only the lowest that stayed whole.", "In rev-vdW-DF2 1 of 5 starts of O2* didn't stay as they were. The lowest of those became 2 O*, 2.93 eV below the given state, which may be short-lived.", "On PET-MAD 6 of 56 starts of O2* broke up, so it may split where it reaches the slab, as most of those starts put it in a ready hole in the layer. Its state is only the lowest that stayed whole."]}, "run_times": ["a search for a fragment's layers with the learned potential PET-MAD (124 atoms): 1,843 s on 16 vCPUs (AMD EPYC).", "anneals by molecular dynamics, and relaxations with a learned potential, and not DFT (84 atoms): 95 s on one shared H100.", "relaxations with a learned potential, and not DFT (84 atoms): 2 s on one shared H100.", "rev-vdW-DF2 relaxation of a slab in our DFT code, 4 runs (84 atoms): 69 to 133 s each on 16 vCPUs (AMD EPYC).", "rev-vdW-DF2 single point on a slab in our DFT code, with a search for lower electronic states, 4 runs (84 to 87 atoms): 44 to 724 s each on 16 vCPUs (AMD EPYC, Intel Xeon).", "a search for a fragment's poses with the learned potential PET-MAD (67 atoms): 125 s on 16 vCPUs (AMD EPYC).", "a search for a fragment's poses among spectators with the learned potential PET-MAD (87 atoms): 612 s on 16 vCPUs (Intel Xeon).", "a search for a step's saddles with the learned potential PET-MAD (87 atoms): 888 s on 16 vCPUs (AMD EPYC).", "rev-vdW-DF2 search for a saddle and its ends in our DFT code, with the learned potential PET-MAD choosing the steps (87 atoms): 3,778 s on 16 vCPUs (Intel Xeon).", "r²SCAN+rVV10 single point on a slab in our DFT code, with a search for lower electronic states, 2 runs (84 to 87 atoms): 140 to 210 s each on 16 vCPUs (AMD EPYC, Intel Xeon).", "optB88-vdW single point on a slab in our DFT code, with a search for lower electronic states, 2 runs (84 to 87 atoms): 50 to 127 s each on 16 vCPUs (AMD EPYC, Intel Xeon).", "RPBE single point on a slab in our DFT code, with a search for lower electronic states, 2 runs (84 to 87 atoms): 44 to 135 s each on 16 vCPUs (AMD EPYC, Intel Xeon).", "rev-vdW-DF2 force constants of an adsorbate by finite differences in our DFT code (87 atoms): 215 s on 16 vCPUs (AMD EPYC)."]}